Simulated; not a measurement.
{"formula": "Sc2Fe5CoB2", "space_group": "P4/mbm", "property": "electric field gradients and quadrupole couplings", "method": {"name": "r²SCAN", "program": "dft", "known_error": "In our tests on 74 crystals, none a known magnet or with a U, 83 quadrupole couplings lay typically 10% from the measured ones, but small ones can be far off, and in four salts with nearly degenerate d orbitals Fe's Mössbauer splittings were mostly 1.6 to 3 times too large."}, "notes": ["The gradients are for atoms at rest. Vzz is the tensor's principal value of largest size. A coupling is the size of eQVzz/h, for the isotope's tabulated quadrupole moment Q (Stone, IAEA, INDC(NDS)-0833, 2021). A site's number counts its element's sites in the structure's order.", "The gradients are those of the magnetic state, whose order, uneven filling of the orbitals or slight distortion can give a site a gradient or an asymmetry that the structure's symmetry forbids. Where it makes a site's atoms differ, the largest is given. An NQR line leaves out the hyperfine field of that order, which would split it.", "The remaining notes are on the crystal's structure and ground state.", "r²SCAN puts the magnetic metals Cr, Fe and Co too low in energy beside many of their compounds, so one that has been made can seem unstable, most of all where that element is among its competing phases.", "r²SCAN can give a metal moments that are too large, or that the real one lacks, and can choose the wrong order."], "caution": "Some of these results are doubtful; see the notes after them.", "structure": {"cell": {"a": 8.685, "c": 3.082}, "sites": [["Sc", "4g", 0.1713, 0.6713, 0], ["Fe", "2c", 0, 0.5, 0.5], ["Fe", "8j", 0.066, 0.2107, 0.5], ["Co", "2a", 0, 0, 0], ["B", "4g", 0.377, 0.877, 0]], "relaxed_in": "r²SCAN", "starting_structure": "a calculated one from the Alexandria database"}, "values": {"sites": {"Sc": {"Vzz_1e21_V_per_m2": -1.53, "asymmetry": 0.01, "isotope": "45Sc", "quadrupole_coupling_size_MHz": 8.15, "highest_NQR_line_MHz": 1.75}, "Fe1": {"Vzz_1e21_V_per_m2": 1.4, "asymmetry": 0.42}, "Fe2": {"Vzz_1e21_V_per_m2": -4.03, "asymmetry": 0.28}, "Co": {"Vzz_1e21_V_per_m2": -0.63, "asymmetry": 0.0, "isotope": "59Co", "quadrupole_coupling_size_MHz": 6.35, "highest_NQR_line_MHz": 1.36}, "B": {"Vzz_1e21_V_per_m2": -0.2, "asymmetry": 0.0, "Vzz_axis": "along c", "isotope": "11B", "quadrupole_coupling_size_MHz": 0.2, "highest_NQR_line_MHz": 0.1}}}, "ground_state": {"method": "r²SCAN", "program": "dft", "energy_above_hull_meV_per_atom": 177, "magnetic_order": "ferromagnetic"}, "notes_on_the_results": {"notes": ["By Löwdin's projections, B's p orbital along the axis of Vzz holds 0.98 electrons, and the two across it 0.99 each on average. These counts move charge from anions to cations, so they compare only between sites with like neighbours, and to about 0.03 electron. In our tests an imbalance of under 0.2 electron followed the gradient poorly.", "At Sc, Fe1, Fe2 and Co, a coarser mesh of k-points may change the gradient by up to a quarter, or by 0.04 × 10²¹ V/m² where it is small."]}, "run_times": {"this_property": ["r²SCAN single point with electric field gradients, 2 runs (20 atoms, spin-polarised): 58 s (352 k-points) and 91 s (792 k-points) on 16 vCPUs.", "r²SCAN single point (20 atoms, 352 k-points, spin-polarised): 87 s on 16 vCPUs (Intel Xeon).", "Together these used 63 vCPU-minutes."]}}